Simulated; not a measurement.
{"material": "monolayer PtTe₂ on TaN(110)", "family": "contacts to monolayer semiconductors", "design": {"channel": "1T-PtTe2", "contact": "TaN", "face": "(110)"}, "system": "monolayer PtTe₂ on TaN(110)", "channel": "PtTe₂", "contact": "TaN", "contact_structure": "rock salt", "contact_face": "(110)", "method": "One unstrained sheet on a slab of the contact, relaxed in r²SCAN+rVV10 by our DFT code, with 0.1 eV of Gaussian smearing, from a structure that the learned potential PET-MAD had chosen and relaxed. The free sheet's HSE06 band edges, with spin–orbit shifts from r²SCAN in VASP, are placed by the electrostatic potential at the sheet's innermost atoms. The values are the cells' weighted mean.", "check_against_measurements": {"summary": "Against published spectra of 18 monolayers on clean conductors (such as those of Bruix et al.), hole barriers were 0.20 eV off (root mean square, and 0.64 at worst), and the change from one channel to another 0.13 eV off, while three monolayer transistors' electron barriers (Xing et al. and Liu et al.) were 0.16 to 0.63 eV under the calculated ones. The change from one contact to another is much less sure: in those spectra it was 0.23 eV off, no better than predicting no change (0.20), and in devices, mostly of thicker flakes that were calculated as one sheet, it was 0.34 eV off against 0.42, a gain that rests on one laboratory's series, with only 5 of 14 large calculated changes measured at half their size or more. One more measured contact gave no result, as its relaxation didn't settle. A later comparison, with one spectrum each of MoSSe, WSSe, PtTe₂, phosphorene, arsenene and PbI₂ (such as that of Sakano et al.), was worse: their hole barriers were 0.38 eV off (0.73 for phosphorene), and a change of channel 0.41 eV, against 0.73 for predicting none. Beyond those, only the dichalcogenides of Mo and W, PtSe₂, InSe and GaSe were compared. The other properties, the metallic compounds and most of the other contacts weren't.", "properties": {"electron barrier": {"bar": "missed, with an error of 0.23 eV in a change of contact in spectra, against 0.20 for predicting no change, though it met the bar in devices and, over all the spectra, for a change of channel", "least_change_taken_as_resolved": "0.45 eV"}, "hole barrier": {"bar": "missed, with an error of 0.23 eV in a change of contact in spectra, against 0.20 for predicting no change, though it met the bar in devices and, over all the spectra, for a change of channel", "least_change_taken_as_resolved": "0.45 eV"}}, "failed": {"a barrier's change between two contacts, against spectra": "an error in a change of 0.23 eV, against a bar of 0.40 and 0.20 for predicting no change, though it beat that against devices"}}, "limits": "This is an ideal, clean and static contact to an undoped sheet, unlike a metal that is evaporated straight onto one. The free sheet's edges are moved rigidly, which leaves out the contact's screening of the gap and the mixing of their states. Barriers read from transistors can be far lower. Only pure Fe, Co and Ni have spin, and no charge density wave is looked for, though a contact's free top layer can relax into one. The sheet can shift one thin slab's work function by up to about 0.3 eV.", "caution": "Some of these results are doubtful; see the notes after them.", "definitions": "The electron barrier is the sheet's conduction edge less the Fermi level, and the hole barrier the Fermi level less its valence edge. The spacing is between the two facing planes of atoms. The work of separation parts the two without letting either relax.", "free_sheet": {"structure": "1T", "lattice_A": [3.959, 3.959], "ionisation_energy_eV": 4.578, "electron_affinity_eV": 3.926}, "values": {"electron_barrier_eV": 0.808, "hole_barrier_eV": -0.157, "work_function_of_slab_underside_eV": 4.268, "vacuum_level_change_on_adding_sheet_eV": 0.306, "rigid_work_of_separation_J_per_m2": 1.735, "spacing_between_outer_planes_A": 2.604}, "cells": [{"contact_thickness": "6 planes", "contact_strains": [0.0262, -0.0282], "area_A2": 108.57, "weight": 0.5, "values": {"electron_barrier_eV": 0.776, "hole_barrier_eV": -0.125, "work_function_of_slab_underside_eV": 4.262, "vacuum_level_change_on_adding_sheet_eV": 0.291, "rigid_work_of_separation_J_per_m2": 1.654, "spacing_between_outer_planes_A": 2.621}, "largest_force_eV_per_A": 0.034, "structure_from_learned_potential": {"cell_A": [[-1.979, 10.285, 0.0], [-9.896, -3.428, 0.0], [0.0, 0.0, 27.446]], "symbols": ["Te", "Pt", "Te", "Te", "Pt", "Te", "Te", "Pt", "Te", "Te", "Pt", "Te", "Te", "Pt", "Te", "Te", "Pt", "Te", "Te", "Pt", "Te", "Te", "Pt", "Te", "Ta", "Ta", "Ta", "Ta", "Ta", "Ta", "Ta", "Ta", "N", "N", "N", "N", "N", "N", "N", "N", "Ta", "Ta", "Ta", "Ta", "Ta", "Ta", "Ta", "Ta", "N", "N", "N", "N", "N", "N", "N", "N", "Ta", "Ta", "Ta", "Ta", "Ta", "Ta", "Ta", "Ta", "N", "N", "N", "N", "N", "N", "N", "N", "Ta", "Ta", "Ta", "Ta", "Ta", "Ta", "Ta", "Ta", "N", "N", "N", "N", "N", "N", "N", "N", "Ta", "Ta", "Ta", "Ta", "Ta", "Ta", "Ta", "Ta", "N", "N", "N", "N", "N", "N", "N", "N", "Ta", "Ta", "Ta", "Ta", "Ta", "Ta", "Ta", "Ta", "N", "N", "N", "N", "N", "N", "N", "N"], "positions_A": [[-16.299, 4.352, 20.446], [-16.265, 6.74, 19.095], [-14.373, 5.623, 17.594], [-18.362, 7.912, 20.32], [-18.369, 10.122, 18.745], [-16.289, 8.96, 17.375], [-12.431, 4.302, 20.262], [-12.383, 6.689, 19.038], [-10.582, 5.579, 17.453], [-14.297, 7.993, 20.38], [-14.307, 10.115, 18.677], [-12.199, 8.898, 17.307], [-16.322, 11.226, 20.173], [-16.44, 13.562, 18.819], [-14.592, 12.542, 17.189], [-8.492, 4.336, 20.228], [-8.474, 6.703, 18.98], [-6.7, 5.608, 17.431], [-10.38, 7.918, 20.398], [-10.311, 10.089, 18.777], [-8.125, 8.941, 17.567], [-12.374, 11.198, 20.147], [-12.473, 13.504, 18.755], [-10.465, 12.396, 17.371], [-5.118, -1.65, 14.788], [-9.292, -0.421, 14.733], [-0.205, 0.058, 14.865], [-4.158, 1.271, 14.726], [-8.488, 2.591, 14.676], [-3.418, 4.287, 14.728], [-7.477, 5.511, 14.729], [-2.535, 7.239, 14.752], [-1.403, 3.659, 14.809], [-5.439, 4.878, 14.845], [-6.332, 1.933, 14.707], [-10.461, 3.216, 14.875], [-4.824, 7.924, 14.728], [-9.693, 6.197, 14.692], [-2.165, 0.67, 14.956], [-7.228, -1.012, 14.83], [-5.221, 6.45, 13.468], [-7.386, -2.572, 13.486], [-10.16, 4.727, 13.427], [-2.472, -0.834, 13.476], [-6.639, 0.396, 13.444], [-1.739, 2.118, 13.409], [-5.962, 3.449, 13.418], [-0.987, 5.158, 13.396], [-9.51, -1.991, 13.257], [-3.865, 2.777, 13.187], [-4.561, -0.252, 13.196], [-8.751, 1.052, 13.176], [-3.117, 5.815, 13.219], [-8.066, 4.1, 13.166], [-2.353, 8.829, 13.221], [-7.296, 7.091, 13.218], [-3.464, 4.285, 11.578], [-7.67, 5.571, 11.578], [-8.412, 2.571, 11.578], [-2.722, 7.285, 11.578], [-4.948, -1.714, 11.578], [0.0, 0.0, 11.578], [-4.206, 1.286, 11.578], [-9.154, -0.428, 11.578], [-9.773, 6.214, 11.816], [-2.103, 0.643, 11.816], [-4.824, 7.928, 11.816], [-7.051, -1.071, 11.816], [-1.361, 3.642, 11.816], [-6.309, 1.928, 11.816], [-10.515, 3.214, 11.816], [-5.567, 4.928, 11.816], [-1.732, 2.143, 10.251], [-5.938, 3.428, 10.251], [-6.68, 0.428, 10.251], [-0.99, 5.142, 10.251], [-5.196, 6.428, 10.251], [-10.144, 4.714, 10.251], [-2.474, -0.857, 10.251], [-7.422, -2.571, 10.251], [-8.041, 4.071, 10.012], [-2.35, 8.785, 10.012], [-3.093, 5.785, 10.012], [-7.299, 7.071, 10.012], [-9.525, -1.928, 10.012], [-4.577, -0.214, 10.012], [-8.783, 1.071, 10.012], [-3.835, 2.785, 10.012], [0.0, 0.0, 8.408], [-4.206, 1.286, 8.408], [-4.948, -1.714, 8.408], [-9.154, -0.428, 8.408], [-3.464, 4.285, 8.408], [-8.412, 2.571, 8.408], [-2.722, 7.285, 8.408], [-7.67, 5.571, 8.408], [-6.309, 1.928, 8.653], [-10.515, 3.214, 8.653], [-1.361, 3.642, 8.653], [-5.567, 4.928, 8.653], [-9.773, 6.214, 8.653], [-4.824, 7.928, 8.653], [-7.051, -1.071, 8.653], [-2.103, 0.643, 8.653], [-10.144, 4.714, 7.158], [-2.474, -0.857, 7.158], [-5.196, 6.428, 7.158], [-7.422, -2.571, 7.158], [-1.732, 2.143, 7.158], [-6.68, 0.428, 7.158], [-0.99, 5.142, 7.158], [-5.938, 3.428, 7.158], [-4.577, -0.214, 7.0], [-8.783, 1.071, 7.0], [-9.525, -1.928, 7.0], [-3.835, 2.785, 7.0], [-8.041, 4.071, 7.0], [-3.093, 5.785, 7.0], [-7.299, 7.071, 7.0], [-2.35, 8.785, 7.0]]}, "structure_after_dft": {"cell_A": [[-1.979, 10.285, 0.0], [-9.896, -3.428, 0.0], [0.0, 0.0, 27.446]], "symbols": ["Te", "Pt", "Te", "Te", "Pt", "Te", "Te", "Pt", "Te", "Te", "Pt", "Te", "Te", "Pt", "Te", "Te", "Pt", "Te", "Te", "Pt", "Te", "Te", "Pt", "Te", "Ta", "Ta", "Ta", "Ta", "Ta", "Ta", "Ta", "Ta", "N", "N", "N", "N", "N", "N", "N", "N", "Ta", "Ta", "Ta", "Ta", "Ta", "Ta", "Ta", "Ta", "N", "N", "N", "N", "N", "N", "N", "N", "Ta", "Ta", "Ta", "Ta", "Ta", "Ta", "Ta", "Ta", "N", "N", "N", "N", "N", "N", "N", "N", "Ta", "Ta", "Ta", "Ta", "Ta", "Ta", "Ta", "Ta", "N", "N", "N", "N", "N", "N", "N", "N", "Ta", "Ta", "Ta", "Ta", "Ta", "Ta", "Ta", "Ta", "N", "N", "N", "N", "N", "N", "N", "N", "Ta", "Ta", "Ta", "Ta", "Ta", "Ta", "Ta", "Ta", "N", "N", "N", "N", "N", "N", "N", "N"], "positions_A": [[-16.261, 4.296, 20.395], [-16.244, 6.69, 19.065], [-14.349, 5.576, 17.546], [-18.322, 7.879, 20.294], [-18.312, 10.091, 18.755], [-16.272, 8.948, 17.375], [-12.403, 4.302, 20.19], [-12.343, 6.672, 18.925], [-10.458, 5.522, 17.467], [-14.257, 7.91, 20.324], [-14.289, 10.092, 18.698], [-12.189, 8.949, 17.285], [-16.28, 11.232, 20.156], [-16.402, 13.526, 18.77], [-14.55, 12.498, 17.16], [-8.385, 4.324, 20.244], [-8.431, 6.671, 18.972], [-6.642, 5.56, 17.456], [-10.378, 7.864, 20.342], [-10.302, 10.073, 18.803], [-8.136, 8.928, 17.573], [-12.375, 11.191, 20.141], [-12.395, 13.49, 18.787], [-10.423, 12.365, 17.395], [-5.26, -1.6, 14.774], [-9.178, -0.444, 14.742], [-0.264, 0.106, 14.817], [-4.103, 1.236, 14.736], [-8.564, 2.632, 14.704], [-3.538, 4.324, 14.718], [-7.401, 5.488, 14.739], [-2.483, 7.236, 14.736], [-1.41, 3.664, 14.659], [-5.433, 4.904, 14.958], [-6.34, 1.934, 14.64], [-10.45, 3.253, 14.978], [-4.822, 7.928, 14.679], [-9.748, 6.221, 14.677], [-2.211, 0.646, 15.062], [-7.273, -1.036, 14.963], [-5.228, 6.437, 13.487], [-7.388, -2.562, 13.492], [-10.183, 4.734, 13.458], [-2.454, -0.827, 13.509], [-6.668, 0.365, 13.494], [-1.751, 2.065, 13.466], [-5.962, 3.482, 13.471], [-0.979, 5.212, 13.445], [-9.507, -1.953, 13.24], [-3.869, 2.778, 13.212], [-4.541, -0.24, 13.202], [-8.759, 1.05, 13.203], [-3.116, 5.812, 13.223], [-8.088, 4.095, 13.182], [-2.36, 8.832, 13.213], [-7.294, 7.078, 13.205], [-3.464, 4.285, 11.58], [-7.67, 5.571, 11.58], [-8.412, 2.571, 11.58], [-2.722, 7.285, 11.58], [-4.948, -1.714, 11.58], [0.0, 0.0, 11.58], [-4.206, 1.286, 11.58], [-9.154, -0.428, 11.58], [-9.773, 6.214, 11.807], [-2.103, 0.643, 11.807], [-4.824, 7.928, 11.807], [-7.051, -1.071, 11.807], [-1.361, 3.642, 11.807], [-6.309, 1.928, 11.807], [-10.515, 3.214, 11.807], [-5.567, 4.928, 11.807], [-1.732, 2.143, 10.26], [-5.938, 3.428, 10.26], [-6.68, 0.428, 10.26], [-0.99, 5.142, 10.26], [-5.196, 6.428, 10.26], [-10.144, 4.714, 10.26], [-2.474, -0.857, 10.26], [-7.422, -2.571, 10.26], [-8.041, 4.071, 10.015], [-2.35, 8.785, 10.015], [-3.093, 5.785, 10.015], [-7.299, 7.071, 10.015], [-9.525, -1.928, 10.015], [-4.577, -0.214, 10.015], [-8.783, 1.071, 10.015], [-3.835, 2.785, 10.015], [0.0, 0.0, 8.369], [-4.206, 1.286, 8.369], [-4.948, -1.714, 8.369], [-9.154, -0.428, 8.369], [-3.464, 4.285, 8.369], [-8.412, 2.571, 8.369], [-2.722, 7.285, 8.369], [-7.67, 5.571, 8.369], [-6.309, 1.928, 8.664], [-10.515, 3.214, 8.664], [-1.361, 3.642, 8.664], [-5.567, 4.928, 8.664], [-9.773, 6.214, 8.664], [-4.824, 7.928, 8.664], [-7.051, -1.071, 8.664], [-2.103, 0.643, 8.664], [-10.144, 4.714, 7.208], [-2.474, -0.857, 7.208], [-5.196, 6.428, 7.208], [-7.422, -2.571, 7.208], [-1.732, 2.143, 7.208], [-6.68, 0.428, 7.208], [-0.99, 5.142, 7.208], [-5.938, 3.428, 7.208], [-4.577, -0.214, 6.961], [-8.783, 1.071, 6.961], [-9.525, -1.928, 6.961], [-3.835, 2.785, 6.961], [-8.041, 4.071, 6.961], [-3.093, 5.785, 6.961], [-7.299, 7.071, 6.961], [-2.35, 8.785, 6.961]]}}, {"contact_thickness": "7 planes", "contact_strains": [0.0262, -0.0282], "area_A2": 108.57, "weight": 0.5, "values": {"electron_barrier_eV": 0.84, "hole_barrier_eV": -0.189, "work_function_of_slab_underside_eV": 4.274, "vacuum_level_change_on_adding_sheet_eV": 0.32, "rigid_work_of_separation_J_per_m2": 1.816, "spacing_between_outer_planes_A": 2.587}, "largest_force_eV_per_A": 0.027, "structure_from_learned_potential": {"cell_A": [[-1.979, 10.285, 0.0], [-9.896, -3.428, 0.0], [0.0, 0.0, 29.024]], "symbols": ["Te", "Pt", "Te", "Te", "Pt", "Te", "Te", "Pt", "Te", "Te", "Pt", "Te", "Te", "Pt", "Te", "Te", "Pt", "Te", "Te", "Pt", "Te", "Te", "Pt", "Te", "Ta", "Ta", "Ta", "Ta", "Ta", "Ta", "Ta", "Ta", "N", "N", "N", "N", "N", "N", "N", "N", "Ta", "Ta", "Ta", "Ta", "Ta", "Ta", "Ta", "Ta", "N", "N", "N", "N", "N", "N", "N", "N", "Ta", "Ta", "Ta", "Ta", "Ta", "Ta", "Ta", "Ta", "N", "N", "N", "N", "N", "N", "N", "N", "Ta", "Ta", "Ta", "Ta", "Ta", "Ta", "Ta", "Ta", "N", "N", "N", "N", "N", "N", "N", "N", "Ta", "Ta", "Ta", "Ta", "Ta", "Ta", "Ta", "Ta", "N", "N", "N", "N", "N", "N", "N", "N", "Ta", "Ta", "Ta", "Ta", "Ta", "Ta", "Ta", "Ta", "N", "N", "N", "N", "N", "N", "N", "N", "Ta", "Ta", "Ta", "Ta", "Ta", "Ta", "Ta", "Ta", "N", "N", "N", "N", "N", "N", "N", "N"], "positions_A": [[-9.802, 8.179, 22.011], [-9.786, 10.312, 20.32], [-7.634, 9.153, 19.014], [-11.86, 11.351, 21.732], [-11.772, 13.753, 20.624], [-9.997, 12.66, 19.023], [-5.714, 8.166, 21.903], [-5.739, 10.398, 20.332], [-3.589, 9.24, 18.952], [-7.795, 11.511, 21.736], [-7.91, 13.795, 20.288], [-5.945, 12.741, 18.773], [-9.622, 14.925, 22.024], [-9.796, 17.265, 20.677], [-8.151, 16.138, 19.016], [-1.943, 7.938, 21.872], [-1.801, 10.307, 20.585], [0.196, 9.149, 19.281], [-3.863, 11.55, 21.813], [-3.899, 13.73, 20.207], [-1.836, 12.518, 18.875], [-5.871, 14.901, 21.689], [-5.896, 17.211, 20.316], [-4.232, 16.036, 18.647], [-4.921, -1.737, 16.329], [-9.252, -0.417, 16.252], [-0.286, 0.063, 16.403], [-4.247, 1.303, 16.244], [-8.227, 2.534, 16.282], [-3.398, 4.285, 16.328], [-7.386, 5.497, 16.365], [-2.96, 7.384, 16.382], [-1.377, 3.645, 16.376], [-5.421, 4.864, 16.403], [-6.252, 1.906, 16.398], [-10.444, 3.201, 16.253], [-4.922, 7.951, 16.506], [-9.817, 6.23, 16.279], [-2.235, 0.699, 16.419], [-7.12, -1.052, 16.29], [-5.186, 6.455, 14.97], [-7.43, -2.596, 15.033], [-10.123, 4.724, 15.057], [-2.484, -0.861, 14.978], [-6.694, 0.426, 14.954], [-1.7, 2.128, 14.947], [-5.94, 3.435, 14.94], [-0.959, 5.147, 14.973], [-9.495, -1.981, 14.765], [-3.826, 2.784, 14.729], [-4.605, -0.256, 14.724], [-8.776, 1.097, 14.724], [-3.058, 5.809, 14.774], [-8.062, 4.114, 14.757], [-2.326, 8.775, 14.807], [-7.323, 7.062, 14.774], [-3.464, 4.285, 13.125], [-7.67, 5.571, 13.125], [-8.412, 2.571, 13.125], [-2.722, 7.285, 13.125], [-4.948, -1.714, 13.125], [0.0, 0.0, 13.125], [-4.206, 1.286, 13.125], [-9.154, -0.428, 13.125], [-9.773, 6.214, 13.398], [-2.103, 0.643, 13.398], [-4.824, 7.928, 13.398], [-7.051, -1.071, 13.398], [-1.361, 3.642, 13.398], [-6.309, 1.928, 13.398], [-10.515, 3.214, 13.398], [-5.567, 4.928, 13.398], [-1.732, 2.143, 11.831], [-5.938, 3.428, 11.831], [-6.68, 0.428, 11.831], [-0.99, 5.142, 11.831], [-5.196, 6.428, 11.831], [-10.144, 4.714, 11.831], [-2.474, -0.857, 11.831], [-7.422, -2.571, 11.831], [-8.041, 4.071, 11.536], [-2.35, 8.785, 11.536], [-3.093, 5.785, 11.536], [-7.299, 7.071, 11.536], [-9.525, -1.928, 11.536], [-4.577, -0.214, 11.536], [-8.783, 1.071, 11.536], [-3.835, 2.785, 11.536], [0.0, 0.0, 10.025], [-4.206, 1.286, 10.025], [-4.948, -1.714, 10.025], [-9.154, -0.428, 10.025], [-3.464, 4.285, 10.025], [-8.412, 2.571, 10.025], [-2.722, 7.285, 10.025], [-7.67, 5.571, 10.025], [-6.309, 1.928, 10.153], [-10.515, 3.214, 10.153], [-1.361, 3.642, 10.153], [-5.567, 4.928, 10.153], [-9.773, 6.214, 10.153], [-4.824, 7.928, 10.153], [-7.051, -1.071, 10.153], [-2.103, 0.643, 10.153], [-10.144, 4.714, 8.438], [-2.474, -0.857, 8.438], [-5.196, 6.428, 8.438], [-7.422, -2.571, 8.438], [-1.732, 2.143, 8.438], [-6.68, 0.428, 8.438], [-0.99, 5.142, 8.438], [-5.938, 3.428, 8.438], [-4.577, -0.214, 8.539], [-8.783, 1.071, 8.539], [-9.525, -1.928, 8.539], [-3.835, 2.785, 8.539], [-8.041, 4.071, 8.539], [-3.093, 5.785, 8.539], [-7.299, 7.071, 8.539], [-2.35, 8.785, 8.539], [-8.412, 2.571, 7.117], [-2.722, 7.285, 7.117], [-3.464, 4.285, 7.117], [-7.67, 5.571, 7.117], [0.0, 0.0, 7.117], [-4.948, -1.714, 7.117], [-9.154, -0.428, 7.117], [-4.206, 1.286, 7.117], [-4.824, 7.928, 7.0], [-7.051, -1.071, 7.0], [-9.773, 6.214, 7.0], [-2.103, 0.643, 7.0], [-6.309, 1.928, 7.0], [-1.361, 3.642, 7.0], [-5.567, 4.928, 7.0], [-10.515, 3.214, 7.0]]}, "structure_after_dft": {"cell_A": [[-1.979, 10.285, 0.0], [-9.896, -3.428, 0.0], [0.0, 0.0, 29.024]], "symbols": ["Te", "Pt", "Te", "Te", "Pt", "Te", "Te", "Pt", "Te", "Te", "Pt", "Te", "Te", "Pt", "Te", "Te", "Pt", "Te", "Te", "Pt", "Te", "Te", "Pt", "Te", "Ta", "Ta", "Ta", "Ta", "Ta", "Ta", "Ta", "Ta", "N", "N", "N", "N", "N", "N", "N", "N", "Ta", "Ta", "Ta", "Ta", "Ta", "Ta", "Ta", "Ta", "N", "N", "N", "N", "N", "N", "N", "N", "Ta", "Ta", "Ta", "Ta", "Ta", "Ta", "Ta", "Ta", "N", "N", "N", "N", "N", "N", "N", "N", "Ta", "Ta", "Ta", "Ta", "Ta", "Ta", "Ta", "Ta", "N", "N", "N", "N", "N", "N", "N", "N", "Ta", "Ta", "Ta", "Ta", "Ta", "Ta", "Ta", "Ta", "N", "N", "N", "N", "N", "N", "N", "N", "Ta", "Ta", "Ta", "Ta", "Ta", "Ta", "Ta", "Ta", "N", "N", "N", "N", "N", "N", "N", "N", "Ta", "Ta", "Ta", "Ta", "Ta", "Ta", "Ta", "Ta", "N", "N", "N", "N", "N", "N", "N", "N"], "positions_A": [[-9.716, 8.377, 21.939], [-9.709, 10.57, 20.353], [-7.555, 9.372, 18.932], [-11.772, 11.658, 21.703], [-11.706, 14.026, 20.499], [-9.891, 12.878, 19.004], [-5.659, 8.383, 21.818], [-5.684, 10.618, 20.309], [-3.569, 9.475, 18.943], [-7.711, 11.74, 21.716], [-7.829, 14.015, 20.261], [-5.874, 13.016, 18.746], [-9.611, 15.101, 21.935], [-9.725, 17.468, 20.597], [-8.063, 16.334, 18.928], [-1.822, 8.238, 21.814], [-1.75, 10.572, 20.515], [0.269, 9.433, 19.189], [-3.824, 11.794, 21.774], [-3.832, 13.989, 20.235], [-1.771, 12.809, 18.953], [-5.831, 15.163, 21.648], [-5.808, 17.468, 20.304], [-4.055, 16.292, 18.74], [-4.77, -1.76, 16.329], [-9.367, -0.36, 16.272], [-0.31, 0.063, 16.346], [-4.282, 1.346, 16.311], [-8.208, 2.512, 16.277], [-3.393, 4.283, 16.338], [-7.4, 5.523, 16.339], [-2.901, 7.35, 16.348], [-1.448, 3.676, 16.446], [-5.391, 4.88, 16.387], [-6.237, 1.926, 16.454], [-10.49, 3.207, 16.22], [-4.83, 7.943, 16.497], [-9.817, 6.232, 16.263], [-2.307, 0.696, 16.415], [-7.089, -1.064, 16.238], [-5.261, 6.445, 14.965], [-7.42, -2.577, 15.071], [-10.117, 4.716, 15.064], [-2.384, -0.842, 14.958], [-6.699, 0.462, 15.017], [-1.656, 2.102, 14.98], [-6.025, 3.486, 14.975], [-0.94, 5.1, 14.991], [-9.436, -1.993, 14.762], [-3.848, 2.776, 14.763], [-4.588, -0.236, 14.752], [-8.768, 1.073, 14.713], [-3.068, 5.813, 14.758], [-8.129, 4.129, 14.752], [-2.264, 8.724, 14.764], [-7.372, 7.121, 14.766], [-3.464, 4.285, 13.17], [-7.67, 5.571, 13.17], [-8.412, 2.571, 13.17], [-2.722, 7.285, 13.17], [-4.948, -1.714, 13.17], [0.0, 0.0, 13.17], [-4.206, 1.286, 13.17], [-9.154, -0.428, 13.17], [-9.773, 6.214, 13.342], [-2.103, 0.643, 13.342], [-4.824, 7.928, 13.342], [-7.051, -1.071, 13.342], [-1.361, 3.642, 13.342], [-6.309, 1.928, 13.342], [-10.515, 3.214, 13.342], [-5.567, 4.928, 13.342], [-1.732, 2.143, 11.689], [-5.938, 3.428, 11.689], [-6.68, 0.428, 11.689], [-0.99, 5.142, 11.689], [-5.196, 6.428, 11.689], [-10.144, 4.714, 11.689], [-2.474, -0.857, 11.689], [-7.422, -2.571, 11.689], [-8.041, 4.071, 11.699], [-2.35, 8.785, 11.699], [-3.093, 5.785, 11.699], [-7.299, 7.071, 11.699], [-9.525, -1.928, 11.699], [-4.577, -0.214, 11.699], [-8.783, 1.071, 11.699], [-3.835, 2.785, 11.699], [0.0, 0.0, 10.241], [-4.206, 1.286, 10.241], [-4.948, -1.714, 10.241], [-9.154, -0.428, 10.241], [-3.464, 4.285, 10.241], [-8.412, 2.571, 10.241], [-2.722, 7.285, 10.241], [-7.67, 5.571, 10.241], [-6.309, 1.928, 10.037], [-10.515, 3.214, 10.037], [-1.361, 3.642, 10.037], [-5.567, 4.928, 10.037], [-9.773, 6.214, 10.037], [-4.824, 7.928, 10.037], [-7.051, -1.071, 10.037], [-2.103, 0.643, 10.037], [-10.144, 4.714, 8.382], [-2.474, -0.857, 8.382], [-5.196, 6.428, 8.382], [-7.422, -2.571, 8.382], [-1.732, 2.143, 8.382], [-6.68, 0.428, 8.382], [-0.99, 5.142, 8.382], [-5.938, 3.428, 8.382], [-4.577, -0.214, 8.664], [-8.783, 1.071, 8.664], [-9.525, -1.928, 8.664], [-3.835, 2.785, 8.664], [-8.041, 4.071, 8.664], [-3.093, 5.785, 8.664], [-7.299, 7.071, 8.664], [-2.35, 8.785, 8.664], [-8.412, 2.571, 7.162], [-2.722, 7.285, 7.162], [-3.464, 4.285, 7.162], [-7.67, 5.571, 7.162], [0.0, 0.0, 7.162], [-4.948, -1.714, 7.162], [-9.154, -0.428, 7.162], [-4.206, 1.286, 7.162], [-4.824, 7.928, 6.96], [-7.051, -1.071, 6.96], [-9.773, 6.214, 6.96], [-2.103, 0.643, 6.96], [-6.309, 1.928, 6.96], [-1.361, 3.642, 6.96], [-5.567, 4.928, 6.96], [-10.515, 3.214, 6.96]]}}], "notes_on_the_results": {"notes": ["a negative hole barrier means that there is none, and its size is overstated, by up to 0.33 eV, since in the slab's own method, which has no spin–orbit coupling, that band begins to fill so much later", "a bond in the sheet has changed by over 10%, so the barriers only say where the free sheet's edges would lie"]}, "run_times": ["starting structure from the learned potential PET-MAD, 2 runs (120 to 136 atoms): 121 to 130 s each on 16 vCPUs (AMD EPYC).", "r²SCAN+rVV10 relaxation in our DFT code, 2 runs (120 to 136 atoms): 585 to 2,524 s each on 60 vCPUs (AMD EPYC, Intel Xeon).", "r²SCAN+rVV10 single point in our DFT code, 2 runs (120 to 136 atoms): 120 to 139 s each on 60 vCPUs (AMD EPYC, Intel Xeon).", "r²SCAN+rVV10 single points on the whole and its two parts in our DFT code, 2 runs (120 to 136 atoms): 126 to 232 s each on 60 vCPUs (AMD EPYC, Intel Xeon)."]}